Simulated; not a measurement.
{"formula": "Ba2MgC6O6N6", "space_group": "R-3", "property": "point defect", "of": {"defect": "Mg vacancy"}, "method": {"name": "DD-RSH-CAM supercell at one k-point, with the atoms held where r²SCAN left them after a search in PBEsol, and corrected for its size", "program": "VASP 6.6.1, with our DFT code for the band gap and the permittivities, and pydefect 0.10.1 for the correction"}, "notes": ["Charges from +2 to −2 were calculated, in a supercell of 84 atoms whose images lie 9.9 Å apart. There, at one mean-value k-point, away from Γ, VASP relaxed 30 defect structures with PBEsol, and then, with r²SCAN, the best at each charge that the defect held. A relaxation stops, often at its first step in the second functional, once it is predicted to gain under 4 meV more in the first or 8 meV in the second, and that gain is counted. One that runs out of steps may have up to 50 meV left. The size correction (after Kumagai and Oba) uses a static permittivity of 6.9 to 8.7 by axis.", "At a charge of 0 or above, the vacancy's holes can bond the anions around it in many ways. So further starting structures brought those anions together, or moved one towards the empty site. The most promising new structures, if any, were also relaxed in r²SCAN, and count where it finds them clearly lower. A still lower one isn't ruled out.", "In our tests on nine oxides of Zn, Cd or main-group metals, DD-RSH-CAM's gap was always wider than the measured one, by 0.7 eV on average. So this gap may be too wide, and levels may lie nearer one edge or both than is given.", "The remaining notes are on the crystal's structure and ground state.", "The gap in r²SCAN is typically 20 to 30% too narrow, by our tests."], "caution": "Some of these results are doubtful; see the notes after them.", "structure": {"cell": {"a": 6.986, "c": 16.975}, "sites": [["Ba", "6c", 0, 0, 0.216], ["Mg", "3a", 0, 0, 0], ["C", "18f", 0.0583, 0.2121, 0.5896], ["O", "18f", 0.0265, 0.7772, 0.0778], ["N", "18f", 0.0595, 0.219, 0.4101]], "relaxed_in": "r²SCAN", "starting_structure": "a measured one from the Crystallography Open Database"}, "values": {"host_band_gap_eV": 7.36, "stable_charges": [0, -1, -2], "further_charges_may_be_stable": true, "transition_levels": [{"charges": "0/-1", "above_valence_band_eV": null, "below_conduction_band_eV": null}, {"charges": "-1/-2", "above_valence_band_eV": 1.74, "below_conduction_band_eV": 5.61}]}, "ground_state": {"method": "r²SCAN", "program": "our DFT code", "energy_above_hull_meV_per_atom": 2, "magnetic_order": "none"}, "notes_on_the_results": {"notes": ["VASP then ran DD-RSH-CAM on three of the defect's structures and on the perfect cell, with the atoms held. Those are the states that were stable in r²SCAN or might become so, and the hybrid hasn't tested any other charge. The valence-band top is the perfect cell's highest level, moved by r²SCAN's step from its k-point to the true top, and the gap of 7.4 eV is DD-RSH-CAM's by our DFT code. DD-RSH-CAM's share of exact exchange falls from 100% at short range to 30% at long range, which is the inverse of the crystal's electronic permittivity, and is half way between at 0.3 Å.", "As the Fermi level rises through the gap, the defect's charge goes from 0 to −1, then −2. (0/−1) isn't settled: at a charge of 0, a further hole may well be held like the one before it, but this method can't show by how much. (−1/−2) lies 1.74 eV above the valence-band top and 5.61 eV below the conduction-band bottom. It isn't known whether the defect can turn positive.", "Counting from the valence-band top, the study from r²SCAN's energies, in HSE06's gap of 5.7 eV, has (0/−1) not settled; (−1/−2) at 1.56 eV. That puts (−1/−2) 4.14 eV below HSE06's conduction-band bottom. That study's energy at a charge of −1 isn't plain r²SCAN's, whose self-interaction tends to spread a carrier. The trapped hole's energy is taken from its orbital, as calculated in the same structure without that carrier.", "At a charge of −2, its 6 nearest O (at first 2.12 Å away) move about 0.35 Å outwards. At a charge of −1, with one unpaired electron and 86% of the atoms' spin on one O, its 6 nearest O (at first 2.12 Å away) move by up to 0.4 Å outwards.", "At a charge of −1, DD-RSH-CAM leaves a force of 1.3 eV/Å, net of any in the perfect cell, on an atom, so that state might gain up to some tenths of an eV by relaxing. With self-interaction taken out, the study in r²SCAN traps a hole 1.56 eV from the valence-band top, at a charge of −1. Methods can differ by half an eV or more on such a carrier, even on one structure."], "on_the_method": {"known_error": "This sort of defect wasn't checked systematically, but donors' levels deeper than 0.1 eV were 0.4 eV from measured ones on average, and anion vacancies' 0.2 eV."}}, "run_times": {"this_property": ["Our DFT code, r²SCAN DFPT permittivity and Born charges with their ground state (21 atoms, 50 k-points, further k-points of its own for the field's response): 9 s on 16 vCPUs (AMD EPYC).", "Our DFT code, RPA@r²SCAN dielectric matrix at one q-point with its ground state (21 atoms, 4 k-points, 998 empty bands, 150 eV screening cutoff): 19 s on 16 vCPUs (AMD EPYC).", "Our DFT code, DD-RSH-CAM single point (21 atoms, 3×3×3 k-mesh): 35 s on 16 vCPUs (AMD EPYC).", "Our DFT code, DD-RSH-CAM's screened stand-in single point with band energies (21 atoms, 3×3×3 k-mesh, bands at 2 k-points): 38 s on 16 vCPUs (AMD EPYC).", "Our DFT code, r²SCAN single point (21 atoms, 50 k-points): 9 s on 4 vCPUs (AMD EPYC).", "Our DFT code, HSE06 single point with band energies (21 atoms, 3×3×3 k-mesh, bands at 2 k-points): 35 s on 16 vCPUs (AMD EPYC).", "Our DFT code, r²SCAN single point with band energies (21 atoms, 98 k-points, bands at 4 k-points): 12 s on 4 vCPUs (AMD EPYC).", "Our DFT code, r²SCAN DFPT Γ-point phonons, permittivity and Born charges with their ground state (21 atoms, 50 k-points, further k-points of its own for the field's response): 28 s on 16 vCPUs (AMD EPYC).", "pydefect, finite-size charge corrections, 38 runs: 2 to 5 s each on 4 vCPUs, summing to 92 s.", "Its runs, timed or not, include those on the perfect crystal, and the semilocal search for the defect's structures."]}}